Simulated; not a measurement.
{"formula": "Dy2Ni3B6", "space_group": "Cmmm", "property": "surface energy and work function", "of": {"face": "(0 1 0)", "terminations": ["Dy, with Dy at 0.43 Å beneath it as cut", "2 B, with Ni3B2 at 1.29 Å beneath it as cut"]}, "method": {"name": "r²SCAN on a slab", "program": "our DFT code", "known_error": "In our r²SCAN tests on four faces of Fe and Ni, work functions were 0.25 to 1.0 eV too low, and Fe's mean surface energy matched measurement; other magnets' are untested."}, "notes": ["The slab was started in the crystal's magnetic order, and no other was tried at the face.", "The surface stress is rough: in our test on one face of a metal, it went from 0.8 to 1.9 N/m with the mesh and the thickness.", "The cut breaks 45.1 Dy–B (2.72 to 2.75 Å), 22.6 Dy–Ni (2.86 to 2.94 Å) and 7.5 B–B (1.76 Å) bonds per nm², for the two new faces together.", "The slab's two sides differ, so its energy and stress are their means, and any pair of numbers is in the order of the terminations.", "The slab is bare and stoichiometric. A learned potential (PET-OMat) chose its cut and starting positions, from which r²SCAN relaxed it, with its middle held. A reconstruction may have been missed, and no other thickness was tried.", "The remaining notes are on the crystal's structure and ground state.", "Dy is calculated as trivalent, with its 4f electrons held in the core, so their moment and levels are left out. Its PAW file is pslibrary's, regenerated with an added f projector that was set by agreement with VASP."], "caution": "The crystal's structure or ground state is in some doubt; see the notes after the results.", "structure": {"cell": {"a": 7.694, "b": 8.627, "c": 3.455}, "sites": [["Dy", "4i", 0, 0.2249, 0], ["Ni", "2c", 0.5, 0, 0.5], ["Ni", "4g", 0.2736, 0, 0], ["B", "4h", 0.1133, 0, 0.5], ["B", "8q", 0.2344, 0.3508, 0.5]], "relaxed_in": "r²SCAN", "starting_structure": "a calculated one from the Materials Project", "slab": {"atoms": 33, "thickness_A": 12.9, "surface_cell": {"a": 3.46, "b": 7.69, "gamma": 90.0}}}, "values": {"mean_surface_energy_J_per_m2": 2.58, "work_function_eV": [2.86, 5.28], "mean_tensile_surface_stress_averaged_over_directions_N_per_m": -1.6, "outer_atoms_move_out_from_slab_middle_A": [{"Dy": -0.17}, {"B": -0.5}]}, "ground_state": {"method": "r²SCAN", "program": "our DFT code", "energy_above_hull_meV_per_atom": 4, "magnetic_order_without_4f_moments": "ferromagnetic", "kind_of_order_is_decided_in_this_method": false}, "notes_on_the_results": {"notes": ["Another cut of this face gives 2.7 J/m², as the mean of its two sides.", "The remaining notes are on the crystal's structure and ground state.", "The magnetic order is undecided, since the lowest states are too close to rank with confidence. DFT often gives a metal weak moments, outside its 4f shells, that the real one lacks, so this one's may not be real. In the real crystal, ordered 4f spins can induce such weak moments, and set their order."]}, "run_times": {"this_property": ["The learned potential PET-OMat, first guess at the structure, which DFT may not use (11 atoms): 9 s on 4 vCPUs (AMD EPYC).", "The learned potential PET-OMat, screening and relaxations of candidate slabs, 3 runs (at most 96 atoms): from 61 s (1 face) to 4.8 min (13 faces) on 16 vCPUs (AMD EPYC), summing to 6.9 min.", "Our DFT code, r²SCAN relaxation in a fixed cell, 5 runs (spin-polarised, cell with vacuum): from 71 s (22 atoms, 77 k-points, 7 steps) to 4.1 min (66 atoms, 30 k-points, 6 steps) on 16 vCPUs (Intel Xeon), summing to 13 min.", "Our DFT code, r²SCAN single point, 9 runs: from 43 s (11 atoms, 2,048 k-points, spin-polarised) to 9.6 min (66 atoms, 64 k-points, spin-polarised, cell with vacuum) on 16 vCPUs (Intel Xeon), summing to 24 min.", "Together these used 12 vCPU-hours.", "These runs were for 4 cuts of its faces together."]}}